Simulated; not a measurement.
{"formula": "YMgGa4", "space_group": "Immm", "property": "orbital make-up of the electronic states", "method": {"name": "r²SCAN, with Löwdin's projections of the states", "program": "our DFT code", "known_error": "In our tests on 61 crystals, our DFT code and VASP agreed within 0.05 eV on a centre and 1 point on a share nine times in ten, but another choice of orbitals often changes a share by 10 to 60% of itself, and typically moves a centre by 0.1 eV, or by 0.3 for an early metal's d and 0.7 for a metal's p."}, "notes": ["Our DFT code projects the states on free atoms' orbitals, made orthogonal by Löwdin's method, and our own script averages over energy, so counts and shares are approximate.", "A shell's centre is the mean energy of the middle 80% of its filled states, over all its element's atoms, and its marks are the means around their 10% and 90% points. Its count includes its share of the bonds, so a formally empty shell has one too.", "Energies are from the Fermi level, and states are counted down to −17 eV. A shell may have gaps between its marks, so its centre is a mean and needn't be a level. Weight in a distant band can pull a mark far out, and the centre too.", "Densities of states are of both spins, and are converged to about 5%, except beside narrow peaks and in dips. Those at the Fermi level are averaged over about 0.1 eV, so beside a steep edge they take in its tail.", "The rest of the states lies in shells that aren't named, such as most elements' outer s, or in no orbital, as between the atoms. Most metals' empty p shells aren't projected on, so their neighbours' counts and shares take in part of that weight.", "The d shell of Y is wide enough to take in part of the neighbours' states, so its weight in the filled states and at the Fermi level can be too high."], "caution": "The crystal's structure or ground state is in some doubt; see the notes after the results.", "values": {"filled_shells": {"Y 4d": {"electrons_per_atom": 2.3, "centre_eV": -2.48, "lower_mark_eV": -7.2, "upper_mark_eV": -0.3}, "Ga 4s": {"electrons_per_atom": 1.1, "centre_eV": -6.96, "lower_mark_eV": -9.9, "upper_mark_eV": -2.7}, "Ga 4p": {"electrons_per_atom": 2.3, "centre_eV": -3.52, "lower_mark_eV": -8.1, "upper_mark_eV": -1.0}}, "states_at_the_fermi_level_per_eV_per_atom": 0.3, "mean_states_per_eV_per_atom_in_ranges_from_the_fermi_level": {"−1.5 to 0 eV": 0.32, "−0.3 to 0 eV": 0.3, "0 to 0.3 eV": 0.29, "0 to 1.5 eV": 0.39}, "shares_at_the_fermi_level_percent": {"Ga 4p": 43, "Y 4d": 39, "Ga 4s": 9, "the rest": 9}, "states_at_the_fermi_level_per_eV_per_atom_of_its_element": {"Y 4d": 0.7, "Ga 4s": 0.04, "Ga 4p": 0.2}}, "structure": {"cell": {"a": 4.296, "b": 6.704, "c": 7.954}, "sites": [["Y", "2a", 0, 0, 0], ["Mg", "2d", 0.5, 0, 0.5], ["Ga", "8l", 0, 0.2074, 0.336]], "relaxed_in": "r²SCAN", "starting_structure": "a calculated one from the Alexandria database"}, "ground_state": {"method": "r²SCAN", "program": "our DFT code", "energy_above_hull_meV_per_atom": 28, "magnetic_order": "none"}, "notes_on_the_results": {"notes": ["Within 1.5 eV of the Fermi level the density of states, per eV and atom and averaged over about 0.1 eV, is highest (0.57) at +1.15 eV. Within 1.5 eV of the Fermi level it is lowest (0.28) at +0.35 eV.", "The remaining notes are on the crystal's structure and ground state.", "Another structure of this formula, one from OQMD in space group P-6m2, lies 5 meV per atom below the crystal."]}, "run_times": {"this_property": ["Our DFT code, r²SCAN single point with density of states (6 atoms, 10×10×10 k-mesh, 18×18×18 k-mesh for the density of states): 24 s on 16 vCPUs (AMD EPYC)."]}}